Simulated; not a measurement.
{"formula": "LaTi2Ga4", "space_group": "I4/mmm", "property": "plasma frequency and Fermi velocity", "method": {"name": "r²SCAN", "program": "The DFT code and BoltzTraP2 26.3.1", "known_error": "In our tests on 28 metals, its plasma frequencies missed the measured ones by 13% in the median and were mostly too high, most of all in the magnets Fe and FeSn, at 1.7 and 2.6 times the measured."}, "notes": ["BoltzTraP2 interpolated the bands from 210 irreducible k-points. The sums over the Fermi surface are at 300 K, without spin–orbit coupling. The plasma frequency is Drude's, unscreened. All electrons are taken to have one mean free path λ, which isn't calculated. Correlations that make electrons heavier are left out.", "These are the figures of the magnetic order that is given, and can change much with that order.", "The remaining notes are on the crystal's structure and ground state.", "r²SCAN can give a metal moments that are too large, or that the real one lacks, and can choose the wrong order."], "values": {"plasma_frequency_eV": 2.45, "rms_fermi_velocity_1e5_m_per_s": 2.63, "resistivity_times_mean_free_path_1e-16_ohm_m2": 24.8, "lowest_plasma_frequency_eV": 2.32, "highest_plasma_frequency_eV": 2.7, "resistivity_times_mean_free_path_along_best_axis_1e-16_ohm_m2": 22.2, "resistivity_times_mean_free_path_along_worst_axis_1e-16_ohm_m2": 26.4}, "structure": {"cell": {"a": 6.842, "c": 5.628}, "sites": [["La", "2a", 0, 0, 0], ["Ti", "4d", 0, 0.5, 0.25], ["Ga", "8h", 0.309, 0.309, 0]], "relaxed_in": "r²SCAN", "starting_structure": "a calculated one from the Alexandria database"}, "ground_state": {"method": "r²SCAN", "program": "dft", "energy_above_hull_meV_per_atom": 102, "magnetic_order": "antiferromagnetic"}, "notes_on_the_results": {"notes": ["The plasma frequency is 2.32 eV in the ab plane and 2.70 along c, with a root mean square of 2.45. On their own k-mesh, these sums have 0.63 states per eV and atom at the Fermi level.", "The resistivity times λ is 26.4 × 10⁻¹⁶ Ω m² in the ab plane and 22.2 along c, with a harmonic mean of 24.8."]}, "run_times": {"this_property": ["r²SCAN single point with band energies, 5 runs (14 atoms, 360 k-points, spin-polarised): from 22 s (bands at 42 k-points) to 82 s (bands at 320 k-points) on 16 vCPUs (Intel Xeon), summing to 4.2 min.", "BoltzTraP2, band interpolation and Boltzmann transport, 3 runs (14 atoms, 16 bands): from 3 s (42 irreducible k-points) to 5 s (90 irreducible k-points) on 4 vCPUs (Intel Xeon), summing to 12 s.", "Together these used 68 vCPU-minutes."]}}